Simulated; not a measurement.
{"formula": "Zn3(PO4)2·4H2O", "space_group": "P-1", "property": "relaxed structure and formation energy", "method": {"name": "r²SCAN", "program": "dft", "known_error": "On oxides and halides in our tests, it missed measured formation enthalpies by 0.07 eV per atom and volumes by 1% on average. Its competing phases and elements may have used any of our builds. Put on one zero, their energies agreed within 0.13 meV per atom in nine of ten, but about one magnetic run in fifty ended in another state."}, "notes": ["A learned potential took the relaxation's first steps, and DFT finished it. No distortion of lower symmetry was looked for, except any that an order of spins or orbitals brings, so the crystal may be unstable against one.", "The hull is built from a list of measured and predicted phases of these elements, in the same method. Most of those were relaxed by a learned potential and then loosely by DFT, which in a few left the potential's cell as it was.", "The formation energy leaves out zero-point energy, which matters with so much hydrogen.", "A label such as Zn1 counts that element's sites, in the structure's order.", "The formation energy is relative to hcp Zn, H₂ molecules, black P (measured enthalpies usually start from red P or else from white P, which lies higher) and O₂ molecules.", "The gap in r²SCAN is typically 20 to 30% too narrow, by our tests."], "caution": "Some of these results are doubtful; see the notes after them.", "values": {"formation_energy_eV_per_atom": -1.624, "energy_above_hull_meV_per_atom": 0, "cohesive_energy_eV_per_atom": 4.18, "band_gap_eV": 4.7, "gap_is_direct": false, "least_direct_gap_eV": 4.76, "density_g_per_cm3": 3.31, "volume_Å3_per_atom": 9.18, "magnetic_order": "none", "dimensions_of_bonding": 3, "is_polar": false, "nearest_neighbours_Å": {"H–O": 0.98, "P–O": 1.54, "Zn–O": 1.93}, "neighbours": {"Zn1": "6 O (2 at 2.04, 2 at 2.11 and 2 at 2.15 Å) [ZnO₆ octahedron, angles 86 to 94°]", "Zn2": "4 O at 1.93 to 1.99 Å [ZnO₄ tetrahedron, angles 103 to 118°]", "H1, H2 and H4": "1 O at 0.98 Å, facing 1 O at 1.79 to 1.85 Å (O–H···O 143 to 169°)", "H3": "1 O at 0.99 Å, facing 1 O at 1.71 Å (O–H···O 171°)", "P": "4 O (3 at 1.54 and 1 at 1.56 Å)", "O1, O4 and O6": "1 P at 1.54 Å and 1 Zn at 1.93 to 1.97 Å (P–O–Zn 116 to 134°)", "O2": "1 P at 1.56 Å and 2 Zn at 1.99 and 2.11 Å", "O3 and O5": "2 H at 0.98 to 0.99 Å (106 to 108° apart) and 1 Zn at 2.04 to 2.15 Å"}, "shortest_distances_of_other_pairs_Å": {"Zn–Zn": 3.52}, "lowest_mixture_of_other_formulas": [{"formula": "Zn6(PO4)4·7H2O", "space_group": "P-1", "share_of_atoms": 0.836, "formation_energy_eV_per_atom": -1.658}, {"formula": "Zn3(PO4)2·8H2O", "space_group": "C2/m", "share_of_atoms": 0.164, "formation_energy_eV_per_atom": -1.435, "structure_is_by_analogy": true}], "energy_above_that_mixture_meV_per_atom": -3}, "measured": ["Measured: density 3.31 g/cm³ (parahopeite, single crystal).", "Measured: density 3.31 g/cm³ (parahopeite, specific gravity).", "Measured: formation enthalpy -4077.8 kJ/mol for Zn3(PO4)2(H2O)4 (parahopeite, 298 K).", "Measured on Zn3P2H8O12 (Pnma): volume 9.72 Å³/atom (diffraction)."], "structure": {"cell": {"a": 5.321, "b": 5.786, "c": 7.502, "alpha": 92.36, "beta": 95.9, "gamma": 90.2}, "sites": [["Zn", "1a", 0, 0, 0], ["Zn", "2i", 0.3027, 0.2449, 0.4033], ["H", "2i", 0.2388, 0.4062, 0.0337], ["H", "2i", 0.2514, 0.3044, 0.8353], ["H", "2i", 0.2518, 0.7735, 0.7631], ["H", "2i", 0.4059, 0.7711, 0.9538], ["P", "2i", 0.1709, 0.7442, 0.3677], ["O", "2i", 0.1099, 0.2837, 0.6062], ["O", "2i", 0.201, 0.9613, 0.2538], ["O", "2i", 0.234, 0.7651, 0.8923], ["O", "2i", 0.2625, 0.5289, 0.267], ["O", "2i", 0.2706, 0.2657, 0.9624], ["O", "2i", 0.3318, 0.7868, 0.5489]], "relaxed_in": "r²SCAN", "before_relaxation": {"source": "a guess, made by putting other elements into another crystal's structure, and relaxing or resizing it with learned potentials", "space_group": "P-1", "cell": {"a": 5.348, "b": 5.821, "c": 7.498, "alpha": 92.24, "beta": 96.19, "gamma": 90.46}, "sites": [["Zn", "1a", 0, 0, 0], ["Zn", "2i", 0.2992, 0.2465, 0.401], ["H", "2i", 0.2338, 0.4092, 0.0301], ["H", "2i", 0.2465, 0.3023, 0.8331], ["H", "2i", 0.2547, 0.7786, 0.7609], ["H", "2i", 0.4094, 0.7744, 0.9515], ["P", "2i", 0.1707, 0.7446, 0.3679], ["O", "2i", 0.1088, 0.2792, 0.6043], ["O", "2i", 0.2021, 0.9609, 0.2543], ["O", "2i", 0.2379, 0.7726, 0.8903], ["O", "2i", 0.2535, 0.5292, 0.2651], ["O", "2i", 0.2665, 0.2682, 0.9613], ["O", "2i", 0.3362, 0.7829, 0.5483]]}}, "notes_on_the_results": {"notes": ["Through its 6 O, Zn1 shares corners with 2 Zn (Zn–O–Zn 118°) and 2 P. Through its 4 O, Zn2 shares corners with 1 Zn (Zn–O–Zn 118°) and 4 P. Through its 4 O, P shares corners with 5 Zn.", "Learned potentials relaxed some other structures of this formula and put them higher, and DFT didn't calculate them, so one may still be lower. The nearest is in space group Pnma, and is estimated to lie about 15 meV per atom higher.", "The relaxed crystal is itself among the listed phases, one built by analogy with a form of Zn₃H₈As₂O₁₂.", "No moments survive from a start with parallel spins.", "The band gap is indirect, from the zone-boundary point k = (0.5, −0.5, 0) to Γ. The least direct gap lies at Γ. Here k is in the reciprocal axes of the conventional cell."]}, "run_times": {"relaxation_and_ground_state": ["The learned potential PET-MAD, first guess at the structure, which DFT may not use (25 atoms): 16 s on 4 vCPUs (AMD EPYC).", "r²SCAN single point, 2 runs (25 atoms): 7 s (40 k-points, spin-polarised) and 12 s (168 k-points) on 16 vCPUs (Intel Xeon).", "r²SCAN relaxation (25 atoms, 40 k-points, 6 steps): 8 s on 16 vCPUs (Intel Xeon).", "r²SCAN single point with band energies, 2 runs (25 atoms, 40 k-points): 7 s (bands at 155 k-points) and 7 s (bands at 29 k-points) on 16 vCPUs.", "Together these used 12 vCPU-minutes."]}}